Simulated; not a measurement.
{"formula": "K2AgMnBr6", "space_group": "P2_1/c", "property": "magnetic ground state among collinear orders", "method": {"name": "r²SCAN+U+rVV10 (U = 1.7 eV on Mn)", "program": "dft", "known_error": "On oxides and halides with a U in our tests, it told rightly whether a magnet has a net moment or is an antiferromagnet in 158 of 184, missed measured ordered moments by 0.3 μB on average, and gave an order to 10 of 11 that really have none. Its competing phases and elements may have used any of our builds. Put on one zero, their energies agreed within 0.13 meV per atom in nine of ten, but about one magnetic run in fifty ended in another state."}, "notes": ["The moments are spins alone, and a site's is that within a sphere whose radius is about 0.4 of its atom's shortest bond.", "A label such as Br1 counts that element's sites, in the structure's order.", "The polarisation is averaged over about 0.1 eV."], "caution": "Some of these results are doubtful; see the notes after them.", "structure": {"cell": {"a": 7.191, "b": 7.574, "c": 12.693, "beta": 124.15}, "sites": [["K", "4e", 0.2239, 0.0756, 0.7503], ["Ag", "2a", 0, 0, 0], ["Mn", "2d", 0.5, 0, 0.5], ["Br", "4e", 0.1684, 0.1891, 0.4628], ["Br", "4e", 0.2706, 0.7016, 0.4649], ["Br", "4e", 0.3323, 0.4996, 0.7577]], "relaxed_in": "r²SCAN+U+rVV10 (U = 1.7 eV on Mn)", "starting_structure": "a calculated one from the Alexandria database"}, "values": {"magnetic_order": "ferromagnetic", "kind_of_order_is_decided_in_this_method": true, "net_moment_μB_per_formula_unit": 4.0, "magnetisation_T": 0.16, "site_moments_μB": {"Ag": -0.18, "Mn": 4.3, "Br1": -0.05, "Br2": -0.06, "Br3": -0.05}, "spin_polarisation_at_fermi_level_percent": 100, "whole_band_gap_of_the_insulating_spin_eV": 3.54, "list_of_orders": [{"order": "parallel spins", "energy_meV_per_magnetic_atom": 0}, {"order": "spins opposed in none of the Mn–Mn pairs at 7.19 Å and half at 7.39 Å", "energy_meV_per_magnetic_atom": 51}, {"order": "spins opposed in all of the Mn–Mn pairs at 7.19 Å and half at 7.39 Å", "energy_meV_per_magnetic_atom": 74}, {"order": "spins opposed in none of the Mn–Mn pairs at 7.19 Å and all at 7.39 Å", "energy_meV_per_magnetic_atom": 80}]}, "ground_state": {"method": "r²SCAN+U+rVV10", "program": "dft", "energy_above_hull_meV_per_atom": 16}, "notes_on_the_results": {"notes": ["By their coarse meshes of k-points, the list's energies can be several meV off.", "The pairs that Br bridges at over 140° are Ag–Br–Mn at 5.22 Å (151 to 152°) and 5.25 Å (157°), all opposed.", "This is the lowest state found from 17 collinear starts. The list's distances and energies, per Mn, are from rougher runs with fewer k-points, on the structure relaxed from parallel spins. With the two compared states relaxed and with the full k-points, the best other state lies 33 meV per Mn higher. The list leaves out further states, from +74 up.", "The electrons with a U may settle in several states, and this is the lowest that a search found in this cell.", "It is a half-metal, with its gap in the minority spin.", "The crystal comes out as a metal with its U, which suits insulators: a U favours moments, and an order of charges or orbitals that would open a gap can be missed."]}}